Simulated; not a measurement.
{"formula": "HoCd", "space_group": "Pm-3m", "property": "surface energy and work function", "of": {"face": "(1 1 1)", "termination": "half a plane of Cd, with Ho at 1.07 Å beneath it as cut"}, "method": {"name": "r²SCAN on a slab", "program": "our DFT code", "known_error": "In our r²SCAN tests, work functions were 0.2 eV too low on average and up to 0.7 (37 faces of 16 crystals), and five elements' mean surface energies within 21% of measurement; compounds' are untested."}, "notes": ["The surface stress is rough: in our test on one face of a metal, it went from 0.8 to 1.9 N/m with the mesh and the thickness.", "The cut leaves half of one plane on each side, and a face that ends in a whole plane can have very different values.", "The cut breaks 25.3 Ho–Cd (3.21 Å), 12.6 Cd–Cd (3.70 Å) and 12.6 Ho–Ho (3.70 Å) bonds per nm², for the two new faces together.", "The slab is bare and stoichiometric. A learned potential (PET-OMat) chose its cut and starting positions, from which r²SCAN relaxed it. A reconstruction may have been missed, and no other thickness was tried.", "The remaining notes are on the crystal's structure and ground state.", "Ho is calculated as trivalent, with its 4f electrons held in the core, so their moment and levels are left out. Its PAW file is pslibrary's, regenerated with an added f projector that was set by agreement with VASP."], "values": {"surface_energy_J_per_m2": 1.23, "work_function_eV": 3.32, "tensile_surface_stress_averaged_over_directions_N_per_m": 1.1, "outer_atoms_move_out_from_slab_middle_A": {"Cd": -0.28}}, "structure": {"cell": {"a": 3.702}, "sites": [["Ho", "1a", 0, 0, 0], ["Cd", "1b", 0.5, 0.5, 0.5]], "relaxed_in": "r²SCAN", "starting_structure": "a calculated one from the Materials Project", "slab": {"atoms": 28, "thickness_A": 15.0, "surface_cell": {"a": 5.23, "b": 9.07, "gamma": 90.0}}}, "ground_state": {"method": "r²SCAN", "program": "our DFT code", "energy_above_hull_meV_per_atom": 0, "magnetic_order_without_4f_moments": "none"}, "notes_on_the_results": {"notes": ["Another cut of this face gives 1.25 J/m², as the mean of its two sides."]}, "run_times": {"this_property": ["The learned potential PET-OMat, first guess at the structure, which DFT may not use (2 atoms): 15 s on 4 vCPUs (Intel Xeon).", "The learned potential PET-OMat, screening and relaxations of candidate slabs, 3 runs (at most 112 atoms): from 17 s (1 face) to 34 s (7 faces) on 16 vCPUs, summing to 76 s.", "Our DFT code, r²SCAN relaxation in a fixed cell, 3 runs (cell with vacuum): from 16 s (14 atoms, 49 k-points, 4 steps) to 76 s (28 atoms, 28 k-points, 5 steps) on 16 vCPUs (Intel Xeon), summing to 1.9 min.", "Our DFT code, r²SCAN relaxation in a fixed cell (8 atoms, 100 k-points, cell with vacuum, 4 steps): 40 s on 4 vCPUs (Intel Xeon).", "Our DFT code, r²SCAN single point, 2 runs (cell with vacuum): 17 s (12 atoms, 165 k-points) and 52 s (28 atoms, 66 k-points) on 16 vCPUs (Intel Xeon).", "Our DFT code, r²SCAN single point, 6 runs: from 13 s (2 atoms, 4,050 k-points) to 77 s (4 atoms, 2,046 k-points) on 4 vCPUs (Intel Xeon), summing to 4.8 min.", "Together these used 92 vCPU-minutes.", "These runs were for 4 cuts of its faces together."]}}